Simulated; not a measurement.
{"formula": "KLiN2H4S2O6", "space_group": "P2_1", "property": "Bader charges", "method": {"name": "r²SCAN, with Bader's analysis of the density", "program": "our DFT code", "known_error": "In our tests on over 100 crystals, our DFT code's and VASP's mean charges of an element differed by 0.01 e in the median, and by about 0.3 e at most, in perchlorates, where our DFT code's match a calculation with all the electrons."}, "notes": ["A Bader charge is not an oxidation state: in a salt it's usually smaller, and in an alloy it also counts how the atoms share the space.", "Our own script averages the atoms' charges, and gives any maximum of the density on a bond between two like atoms of a non-metal or metalloid to those atoms.", "The remaining notes are on the crystal's structure and ground state.", "The gap in r²SCAN is typically 20 to 30% too narrow, by our tests."], "structure": {"cell": {"a": 5.18, "b": 8.461, "c": 8.836, "beta": 105.15}, "sites": [["K", "2a", 0.2039, 0, 0.0379], ["Li", "2a", 0.0979, 0.6892, 0.6581], ["N", "2a", 0.4128, 0.3092, 0.7375], ["N", "2a", 0.4462, 0.4518, 0.4266], ["H", "2a", 0.3268, 0.5476, 0.4291], ["H", "2a", 0.3569, 0.9827, 0.5408], ["H", "2a", 0.46, 0.3397, 0.6356], ["H", "2a", 0.4897, 0.2011, 0.7771], ["S", "2a", 0.0857, 0.308, 0.7055], ["S", "2a", 0.3608, 0.3701, 0.25], ["O", "2a", 0.0022, 0.4734, 0.6789], ["O", "2a", 0.0339, 0.7116, 0.4337], ["O", "2a", 0.0334, 0.243, 0.8465], ["O", "2a", 0.0777, 0.3307, 0.2264], ["O", "2a", 0.4033, 0.4822, 0.1333], ["O", "2a", 0.4727, 0.7288, 0.738]], "relaxed_in": "r²SCAN", "starting_structure": "a measured one from the Crystallography Open Database"}, "values": {"mean_charges_e": {"K": 0.9, "Li": 0.91, "N": -1.39, "H": 0.46, "S": 3.91, "O": -1.45}, "mean_basin_volumes_Å3": {"K": 20.0, "Li": 3.1, "N": 15.8, "H": 3.2, "S": 3.9, "O": 17.9}}, "ground_state": {"method": "r²SCAN", "program": "our DFT code", "energy_above_hull_meV_per_atom": 74, "magnetic_order": "none"}, "notes_on_the_results": {"notes": ["The basins leave out 2% of the cell, where the density is under 0.001 electrons per bohr³."]}, "run_times": {"this_property": ["Our DFT code, r²SCAN single point with Bader charges (32 atoms, 120 k-points): 29 s on 16 vCPUs (AMD EPYC)."]}}